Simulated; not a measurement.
{"material": "A free film of monoclinic (P2₁/c) HfO2 with (001) faces, 6 layers of cations thick, at its crystal's own lattice, with 2 × (O replaced by NH) on each face of the cell", "series": ["A free film of monoclinic (P2₁/c) HfO2 with (001) faces, 6 layers of cations thick, at its crystal's own lattice, with both faces ended alike. What changes is the ending.", "A free film of monoclinic (P2₁/c) HfO2 with (001) faces, 6 layers of cations thick, at its crystal's own lattice, with n × (O replaced by NH) on each face of the cell. What changes is the number n.", "A free film of a compound in the phase monoclinic (P2₁/c) with (001) faces, 6 layers of cations thick, at its crystal's own lattice, with 2 × (O replaced by NH) on each face of the cell. What changes is the compound.", "A free film of HfO2 with faces that come from the fluorite cube's {100}, 6 layers of cations thick, at its crystal's own lattice, with 2 × (O replaced by NH) on each face of the cell. What changes is the phase and its face."], "method": "Plane-wave PAW DFT in VASP 6.6.1, with static nuclei and a 600 eV cutoff, on a neutral periodic film of Hf12O20N4H4 with 14 Å of vacuum and a dipole correction. It was cut from the crystal's r²SCAN+rVV10 structure (indexed on a cell of 5.087, 5.183 and 5.249 Å at 90.0°, 99.3° and 90.0°), with a face of 5.087 × 5.183 Å at 90.0°. Energies are on a 2×2 k-mesh that is shifted off Γ. Levels are on a 2×2 one with Γ, which can miss a band's edge, and so are HSE06's energies, as differences from r²SCAN+rVV10's. One-shot HSE06 is HSE06's energy and levels on r²SCAN+rVV10's orbitals, without self-consistency. There is no vibrational energy, substrate or electrode. The learned potential PET-MAD, with an electrostatic term of ours, relaxed 736 arrangements of a face on 1 cut of the crystal, with the inside held, and then 45 whole films. It also relaxed 3 starts made from the forms that like films take at another thickness or strain, in a smaller cell or in a like compound. With steps from PET-MAD, r²SCAN+rVV10 relaxed 3 structures, and this is the lowest that keeps the phase. The others ended +0.03 and +0.05 eV from it. No larger cell was searched, and no other phase unless this film or a like one fell into it. Every atom was free, with no symmetry. The other functionals' values are single points on that structure and on its crystal's. By our own marks, a film keeps its phase if at most a twentieth of its middle layers' bonds break, as few are new, and as vectors they lie within 0.42 Å of the crystal's on average. A bond that moves by over 1.2 Å counts as broken.", "known_errors": ["We have no measured energy for this sort of ending.", "The crystals' ionisation energies in HSE06, one-shot or self-consistent, against 9 from photoemission on oxides and GaN: 7% off on average (our mark is 10%), and 3 are too large in size; the changes between them are 71% off (mark 50%), and 24 of 27 go the right way. This missed our marks.", "A search with twice the effort, from another seed, found a lower form, by over 0.02 J/m², in 3 of 34 films with an ending or moved ions that keep their phase. The largest gain was 0.09 J/m², or 8% of their mean surface energy.", "The records give the forms so found, but a film with no such start may have missed as much.", "With hydrogen on the faces, the levels depend on which of several nearly tied arrangements is lowest. In 33 of our first 94 watered films with several forms, those within 0.1 eV of each other differed by over 0.5 eV in the vacuum's step, and by up to 1.9 eV, or 30% of an ionisation energy.", "In PBEsol, Quantum ESPRESSO's energies for each area differ from VASP's by 1.1% on average, in 82 of our bare films.", "On average over the 348 of our bare HfO2 films that had both, one-shot HSE06 differs from self-consistent HSE06 by 0.3% in the energy for each area, +0.05 eV (+0.6%) in the ionisation energy and +0.13 eV (+2.5%) in the gap.", "Another code, our DFT code, with its own PAW files, puts the polar, antipolar and tetragonal crystals' r²SCAN+rVV10 energies over the monoclinic's within 2.1 meV per cation of VASP's, and within 3.5%."], "thickness_at_the_crystal's_density_nm": 1.55, "r²SCAN+rVV10_phase": "Of the 42 bonds that its middle has as cut, it has broken 0, and it has made 0 new. As vectors they lie 0.11 Å from the crystal's. The coordination there is 6.7. So it keeps its phase.", "energies": {"about": "The film's energy over that of its crystal and the gases, for the area of its two faces, so it's their mean. The cell takes up 4 NH3 and gives off 4 H2O, as free molecules at 0 K.", "surface_energy_J_per_m2": {"r²SCAN+rVV10": 3.27, "r²SCAN": 3.054, "PBEsol": 2.804, "LDA": 3.058, "one-shot HSE06": 2.777, "HSE06": 2.77, "spread_as_percent_of_the_main_value": 15}, "the_compound's_usual_phase": "monoclinic (P2₁/c)", "the_film's_energy_over_that_phase's_crystal_and_the_gases_meV_per_cation": {"r²SCAN+rVV10": 896.8, "r²SCAN": 837.6, "PBEsol": 769.0, "LDA": 838.8, "one-shot HSE06": 761.5, "HSE06": 759.6}, "coverage": "7.59 × (O replaced by NH) per nm²", "energy_of_the_change_from_the_bare_film_eV": {"for": "each (O replaced by NH)", "r²SCAN+rVV10": 1.018, "r²SCAN": 1.059, "PBEsol": 0.909, "LDA": 0.881, "one-shot HSE06": 0.954, "HSE06": 0.952, "methods_agree_on_the_sign": "yes"}}, "r²SCAN+rVV10_stress": {"about": "The film's stress beyond its crystal's, as the mean of its two faces. It's positive where a face would shrink, and x is along the cell's first axis.", "surface_stress_N_per_m": {"xx": -1.44, "yy": 1.61, "xy": 3.95}}, "levels_eV": {"the_top's_vacuum_over_the_bottom's": {"r²SCAN+rVV10": 0.0, "r²SCAN": 0.0, "PBEsol": 0.0, "LDA": 0.0, "HSE06": 0.0}, "about_the_edges": "Against the vacuum beside each face. The film's own edges are its last filled and first empty levels, wherever in the film they lie. The crystal's edges are those of the bulk, placed by the mean potential at the middle layers' cations, so they leave out surface states and confinement.", "the_film's_own_edges": {"r²SCAN+rVV10": {"top": {"ionisation_energy": 5.52, "electron_affinity": 1.88}, "bottom": {"ionisation_energy": 5.52, "electron_affinity": 1.89}, "gap": 3.63}, "one-shot HSE06": {"top": {"ionisation_energy": 6.1, "electron_affinity": 1.55}, "bottom": {"ionisation_energy": 6.11, "electron_affinity": 1.55}, "gap": 4.56}, "HSE06": {"top": {"ionisation_energy": 6.03, "electron_affinity": 1.58}, "bottom": {"ionisation_energy": 6.04, "electron_affinity": 1.58}, "gap": 4.45}}, "the_crystal's_edges": {"r²SCAN+rVV10": {"top": {"ionisation_energy": 5.83, "electron_affinity": 1.27}, "bottom": {"ionisation_energy": 5.83, "electron_affinity": 1.28}, "gap": 4.55}, "one-shot HSE06": {"top": {"ionisation_energy": 6.57, "electron_affinity": 0.81}, "bottom": {"ionisation_energy": 6.57, "electron_affinity": 0.81}, "gap": 5.76}, "HSE06": {"top": {"ionisation_energy": 6.46, "electron_affinity": 0.8}, "bottom": {"ionisation_energy": 6.46, "electron_affinity": 0.81}, "gap": 5.66}}, "change_in_the_crystal's_ionisation_energy_from_the_bare_film_as_the_faces'_mean": {"r²SCAN+rVV10": -1.95, "one-shot HSE06": -1.95, "HSE06": -2.04, "methods_agree_on_the_sign": "yes"}}, "r²SCAN+rVV10_structure": {"about": "Coordinations are Hoppe's effective ones, with their weighted bond lengths. An anion's charge is Bader's, with its hydrogens'. A face's anions are those down to 1.2 Å under its outer layer of cations.", "space_group_within_0.05_A": "P-1", "its_cut_leaves_two_like_faces": true, "the_crystal": {"coordination": 6.8, "bond_A": 2.125, "bader_charge_e": 2.65, "anions": ["4 O on 3 cations at 2.08 Å, -1.30 e", "4 O on 4 cations at 2.19 Å, -1.35 e"]}, "layers_of_cations_from_the_top": {"coordination": [5.0, 6.6, 6.7, 6.7, 6.6, 5.0], "bond_A": [2.073, 2.13, 2.123, 2.123, 2.13, 2.073], "bader_charge_e": [2.51, 2.62, 2.65, 2.65, 2.62, 2.51]}, "spacings_between_them_A": [2.525, 2.614, 2.617, 2.614, 2.526], "their_changes_from_the_crystal's_percent": [-2.5, 0.9, 1.0, 0.9, -2.5], "each_face's_anions_and_any_foreign_ones_inside": {"top": ["1 N on 4 cations at 2.18 Å, -1.72 e", "1 NH2 on 2 cations at 2.33 Å, -0.67 e", "1 O on 2 cations at 2.02 Å, -1.29 e", "1 O on 3 cations at 2.07 Å, -1.29 e"], "bottom": ["1 N on 4 cations at 2.18 Å, -1.72 e", "1 NH2 on 2 cations at 2.33 Å, -0.67 e", "1 O on 2 cations at 2.02 Å, -1.29 e", "1 O on 3 cations at 2.07 Å, -1.29 e"]}, "cell_A": [[5.087, 0.0, 0.0], [0.0, 5.183, 0.0], [0.0, 0.0, 30.7]], "fractional_positions": {"H": "0.8585 0.2989 0.7726; 0.0464 0.0554 0.7603; 0.1171 0.9448 0.2395; 0.3052 0.7013 0.2274", "O": "0.3380 0.7355 0.7482; 0.8426 0.7033 0.6939; 0.3690 0.7554 0.6636; 0.9899 0.3170 0.6478; 0.9089 0.8208 0.6100; 0.5423 0.2561 0.5892; 0.4502 0.7436 0.5805; 0.0824 0.1842 0.5612; 0.9937 0.6800 0.5246; 0.6286 0.2438 0.5043; 0.5347 0.7568 0.4956; 0.1696 0.3205 0.4754; 0.0809 0.8163 0.4387; 0.7131 0.2569 0.4194; 0.6210 0.7444 0.4107; 0.2544 0.1797 0.3899; 0.1734 0.6834 0.3522; 0.7943 0.2451 0.3363; 0.3207 0.2973 0.3060; 0.8253 0.2651 0.2517", "N": "0.9239 0.1913 0.7469; 0.4564 0.2507 0.6791; 0.7068 0.7498 0.3208; 0.2394 0.8092 0.2531", "Hf": "0.5886 0.9531 0.7155; 0.1659 0.4844 0.7045; 0.6679 0.5350 0.6338; 0.2351 0.0495 0.6217; 0.7570 0.9567 0.5497; 0.3223 0.4592 0.5355; 0.8410 0.5413 0.4644; 0.4064 0.0438 0.4503; 0.9282 0.9510 0.3783; 0.4954 0.4655 0.3661; 0.9974 0.5161 0.2954; 0.5747 0.0474 0.2844"}}, "run_times": ["a crystal's r²SCAN+rVV10 relaxation in VASP, with steps from PET-MAD (12 atoms): 473 s on 16 vCPUs (AMD EPYC).", "a search of the faces with the learned potential PET-MAD, 5 runs (36 to 40 atoms): 132 to 230 s each on 16 vCPUs (AMD EPYC, Intel Xeon).", "a film's r²SCAN+rVV10 relaxation in VASP, with steps from PET-MAD, 4 runs (36 to 40 atoms): 445 to 908 s each on 16 vCPUs (AMD EPYC, Intel Xeon).", "relaxations with the learned potential PET-MAD, 3 runs (36 to 40 atoms): 24 to 32 s each on 8 vCPUs (AMD EPYC).", "a film's single points in VASP, in r²SCAN+rVV10, r²SCAN, PBEsol and the LDA, with Bader's charges by critic2, 2 runs (36 to 40 atoms): 559 to 727 s each on 16 vCPUs (AMD EPYC).", "a film's one-shot HSE06 single point in VASP, after one in r²SCAN+rVV10, 2 runs (36 to 40 atoms): 265 to 436 s each on 16 vCPUs (AMD EPYC, Intel Xeon).", "a film's HSE06 single point in VASP, after one in r²SCAN+rVV10, 2 runs (36 to 40 atoms): 1,629 to 1,832 s each on 32 vCPUs (AMD EPYC, Intel Xeon).", "a crystal's single points in VASP, in r²SCAN+rVV10, r²SCAN, PBEsol and the LDA, with Bader's charges by critic2 (12 atoms): 188 s on 8 vCPUs (AMD EPYC).", "a crystal's one-shot HSE06 single point in VASP, after one in r²SCAN+rVV10, 2 runs (12 atoms): 135 to 137 s each on 8 vCPUs (AMD EPYC).", "a crystal's HSE06 single point in VASP, after one in r²SCAN+rVV10 (12 atoms): 495 s on 16 vCPUs (AMD EPYC).", "a crystal's single points in VASP, in r²SCAN+rVV10, r²SCAN, PBEsol and the LDA, with Bader's charges by critic2 (12 atoms): 176 s on 16 vCPUs (AMD EPYC).", "a crystal's HSE06 single point in VASP, after one in r²SCAN+rVV10 (12 atoms): 583 s on 32 vCPUs (AMD EPYC).", "a film's r²SCAN+rVV10 single point in VASP, as a triplet (36 atoms): 934 s on 16 vCPUs (AMD EPYC).", "a molecule's r²SCAN+rVV10 relaxation in VASP, and its single points in the other functionals, 2 runs (3 to 4 atoms): 344 to 457 s each on 16 vCPUs (AMD EPYC, Intel Xeon)."]}